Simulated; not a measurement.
{"formula": "Sr2CoIr", "space_group": "R3m", "property": "relaxed structure and formation energy", "method": {"name": "r²SCAN+rVV10", "program": "dft", "known_error": "On layered crystals in our tests, it missed measured formation enthalpies by 0.08 eV per atom and volumes by 1.9% on average. Its competing phases and elements may have used any of our builds. Put on one zero, their energies agreed within 0.13 meV per atom in nine of ten, but about one magnetic run in fifty ended in another state."}, "notes": ["A learned potential took the relaxation's first steps, and DFT finished it. No distortion of lower symmetry was looked for, except any that an order of spins or orbitals brings, so the crystal may be unstable against one.", "The values with spin–orbit coupling rest on a further run, with no atom moved and the spins started along c. All the others leave it out.", "The hull is built from a list of measured and predicted phases of these elements, in the same method. Most of those were relaxed by a learned potential and then loosely by DFT, which in a few left the potential's cell as it was.", "In our tests the cohesive energies of 22 transition metals missed by 0.4 eV per atom on average, and a compound carries its elements' errors in proportion.", "The states at the Fermi level are averaged over about 0.1 eV.", "A label such as Sr1 counts that element's sites, in the structure's order.", "Our list of phases has no other structure of this formula, so none was compared.", "r²SCAN puts the magnetic metals Cr, Fe and Co too low in energy beside many of their compounds, so one that has been made can seem unstable, most of all where that element is among its competing phases. In our tests, the formation energies of CoSb, Co₂P, Zr₂Co, HfCo₂, FeGe, FeSi and Cr₃Si lay about 0.1 to 0.2 eV per atom above measured ones, but those of Pt's alloys with Cr or Fe (CrPt₃, FePt, FePt₃ and Fe₃Pt) lay about as far below.", "r²SCAN+rVV10 can give a metal moments that are too large, or that the real one lacks, and can choose the wrong order."], "caution": "Some of these results are doubtful; see the notes after them.", "structure": {"cell": {"a": 4.109, "c": 24.706}, "sites": [["Sr", "3a", 0, 0, 0], ["Sr", "3a", 0, 0, 0.1713], ["Co", "3a", 0, 0, 0.4189], ["Ir", "3a", 0, 0, 0.7524]], "relaxed_in": "r²SCAN+rVV10", "before_relaxation": {"source": "a calculated one from the Alexandria database", "space_group": "R3m", "cell": {"a": 4.161, "c": 24.679}, "sites": [["Sr", "3a", 0, 0, 0], ["Sr", "3a", 0, 0, 0.1692], ["Co", "3a", 0, 0, 0.4178], ["Ir", "3a", 0, 0, 0.7514]]}}, "values": {"formation_energy_eV_per_atom": -0.116, "energy_above_hull_meV_per_atom": 47, "cohesive_energy_eV_per_atom": 4.24, "band_gap_eV": 0.0, "states_at_fermi_level_per_eV_per_atom": 0.6, "unenhanced_sommerfeld_coefficient_mJ_per_K2_per_mol_of_atoms": 1.41, "density_g_per_cm3": 5.88, "volume_Å3_per_atom": 30.11, "magnetic_order": "antiferromagnetic", "kind_of_order_is_decided_in_this_method": true, "net_moment_μB_per_formula_unit": 0.0, "formation_energy_with_spin_orbit_eV_per_atom": -0.109, "band_gap_with_spin_orbit_eV": 0.0, "states_at_fermi_level_with_spin_orbit_per_eV_per_atom": 0.63, "dimensions_of_bonding": 2, "is_polar": true, "nearest_neighbours_Å": {"Co–Ir": 2.37, "Sr–Co": 3.18, "Sr–Ir": 3.18}, "neighbours": {"Sr1": "3 Co at 3.18 Å, 3 Ir at 3.18 Å and 7 Sr (6 at 4.11 and 1 at 4.23 Å)", "Sr2": "3 Ir at 3.18 Å, 3 Co at 3.18 Å and 7 Sr (6 at 4.11 and 1 at 4.23 Å)", "Co": "3 Ir at 2.37 Å and 6 Sr at 3.18 Å", "Ir": "3 Co at 2.37 Å and 6 Sr at 3.18 Å"}, "lowest_mixture_of_other_formulas": [{"formula": "SrIr", "space_group": "P6_3/mmc", "share_of_atoms": 0.4, "formation_energy_eV_per_atom": -0.297, "structure_is_by_analogy": true}, {"formula": "Sr6Ir", "space_group": "Pnma", "share_of_atoms": 0.35, "formation_energy_eV_per_atom": -0.128, "structure_is_from": "Alexandria"}, {"formula": "Co", "share_of_atoms": 0.25}], "energy_above_that_mixture_meV_per_atom": 47}, "notes_on_the_results": {"notes": ["The strongest bonds, judged by their lengths, form layers, and the shortest contact between those is Sr–Sr at 4.65 Å.", "The formation energy is relative to fcc Sr (ferromagnetic in r²SCAN+rVV10, unlike the real metal; the moments lower that metal by about 8 meV per Sr atom), ferromagnetic fcc Co (lower in r²SCAN+rVV10 than its usual form) and fcc Ir.", "Against the structure on which the magnetic orders were first compared, the lowest one's relaxation strains the crystal by up to 2.1%."]}, "run_times": {"relaxation_and_ground_state": ["The learned potential PET-OMat, first guess at the structure, which DFT may not use (4 atoms): 9 s on 4 vCPUs (AMD EPYC).", "r²SCAN+rVV10 single point, 6 runs: from 10 s (4 atoms, 400 k-points, light settings) to 18 s (8 atoms, 200 k-points, spin-polarised, light settings) on 4 vCPUs (AMD EPYC), summing to 88 s.", "r²SCAN+rVV10 single point, 5 runs (spin-polarised, light settings): from 14 s (4 atoms, 1,600 k-points) to 1.9 min (16 atoms, 400 k-points) on 16 vCPUs (AMD EPYC), summing to 3.7 min.", "r²SCAN+rVV10 relaxation, 4 runs (spin-polarised): from 16 s (4 atoms, 392 k-points, 6 steps) to 56 s (8 atoms, 1,024 k-points, 5 steps) on 16 vCPUs (AMD EPYC), summing to 2.1 min.", "r²SCAN+rVV10 single point with band energies (8 atoms, 1,024 k-points, bands at 111 k-points, spin-polarised): 45 s on 16 vCPUs (AMD EPYC).", "r²SCAN+rVV10 single point with density of states (8 atoms, 100 k-points, 800-point k-mesh for the density of states, spin-polarised): 18 s on 16 vCPUs (AMD EPYC).", "r²SCAN+rVV10+SOC single point with density of states (8 atoms, 100 k-points, 800-point k-mesh for the density of states): 33 s on 16 vCPUs (AMD EPYC).", "Together these used 2.1 vCPU-hours."]}}